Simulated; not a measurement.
{"formula": "BaCo(PO4)F", "space_group": "P2_12_12_1", "property": "altermagnetism and spin splitting", "method": {"name": "r²SCAN+U (U = 2.3 eV on Co)", "program": "dft", "known_error": "Its classing of a given order agreed with a second analysis for all 137 antiferromagnets in our tests, so it is as sure as the calculated order and structure."}, "notes": ["These values belong to the calculated collinear order, which may well not be the real one, and another order would have others.", "In the calculated order, spins are opposed in half of the Co–Co pairs at 4.66 Å and in all at 4.82 Å. The real crystal's pattern can be another.", "The remaining notes are on the crystal's structure and ground state.", "In our tests on oxides, the gap in r²SCAN with a U missed measured ones by 0.5 eV on average, and was about as often too wide as too narrow.", "r²SCAN+U can choose the wrong magnetic order, or give one to a crystal that really has none."], "values": {"is_altermagnet": false, "largest_spin_moment_within_a_sphere_μB": 2.58, "best_other_order_less_best_altermagnet_meV_per_magnetic_atom": -3.5}, "structure": {"cell": {"a": 4.823, "b": 9.058, "c": 9.692}, "sites": [["Ba", "4a", 0.0166, 0.2395, 0.3101], ["Co", "4a", 0.0232, 0.4497, 0.9129], ["P", "4a", 0.0361, 0.0768, 0.9049], ["O", "4a", 0.0448, 0.7368, 0.6288], ["O", "4a", 0.0498, 0.5362, 0.4456], ["O", "4a", 0.0991, 0.4743, 0.7016], ["O", "4a", 0.1448, 0.9413, 0.3947], ["F", "4a", 0.0192, 0.1716, 0.5754]], "relaxed_in": "r²SCAN+U (U = 2.3 eV on Co)", "starting_structure": "a measured one from the Crystallography Open Database"}, "ground_state": {"method": "r²SCAN+U", "program": "dft", "energy_above_hull_meV_per_atom": 0, "magnetic_order": "antiferromagnetic"}, "notes_on_the_results": {"notes": ["It isn't an altermagnet, since a translation takes one spin's atoms to the other's, which makes the two spins' bands the same at every k-point. Of the orders that were searched, the best altermagnet lies 3.5 meV per Co higher. That compares the best order of each sort on the structure and k-points of the search's rougher runs, and so leaves out what each gains by relaxing."]}}